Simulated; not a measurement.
{"material": "amorphous Al₁O₀.₆N₀.₆ on monolayer MoS₂", "family": "amorphous insulators on monolayer channels", "design": {"channel": "MoS2", "host": "Al", "guest": "Al", "share": 0.1, "nitrogen": 0.5}, "what": "band alignment of amorphous Al₁O₀.₆N₀.₆ and monolayer MoS₂, as the mean of 11 stacks", "method": "A stack is periodic, with one perfect trigonal prismatic sheet of 12 formula units between the two faces of a film of the insulator. The film was melted and quenched alone by the learned potential PET-MAD, with every mass set to 25 u, and four hydrogens on each face, which extra anions balance (two H₂O in an oxide). Restraints kept it within 21 Å, the anions apart, and each hydrogen on an anion near its face. That potential, with D3's dispersion, laid the sheet on the film and set the stack's height. Then r²SCAN+rVV10 relaxed its atoms for up to about eight steps at Γ, and r²SCAN at one other k-point lined up the sheet and the film's middle by the potentials at their atoms. The insulator's edges are medians over 6 cells of the glass alone, which PET-MAD quenched and r²SCAN relaxed. They are from PBE0 with 1/ε∞ of exact exchange, in one snapshot of PET-MAD's zero-point and 300 K vibrations. The sheet is cut from the 2H crystal, as r²SCAN+rVV10 relaxes that. Its edges are the free sheet's in HSE06, each moved as spin–orbit coupling moves r²SCAN's. The code is our DFT code, but for the crystal, the spin–orbit shifts and the glass's ε∞, which are VASP's. VASP is version 6.6.1, in our patched build r9 for the channel, and our patched build r10 for the permittivity. Stacks and cells of the glass are tested by their structures, with limits of our own, and those that fail are left out of the means. A stack fails if its film flew apart in the melt, if its film is polarised, if it holds a molecule of N₂, or if it partly crystallised. A cell of the glass fails for either of the last two reasons, and also counts as partly crystallised if neighbouring cations' bond-order vectors q₆ overlap by over 0.5 on average. One with a bond between two anions is also run in r²SCAN on 2×2×2 k-points, and fails unless it has a gap of at least 0.5 eV there. Any that fail several tests are counted under only one. The method's own check against measurements was made without these tests. A film counts as polarised if its ions' formal charges, such as −2 for O, add up to a dipole of over 15 e Å, or if its potential varies by over 1 eV with depth. That potential is r²SCAN's at the atoms, less the bulk glass's, averaged over each of six layers 3 Å deep, and without the part that the two surfaces share in the median of this design's films. PET-MAD gives forces in two ways, as the gradient of its energy and by a quicker direct prediction, which needn't agree with it. The glass alone was quenched with the gradient. The stacks, and the glasses in the method's own check against measurements, were quenched with the direct forces. The optical permittivity is from r²SCAN in VASP.", "check_against_measurements": {"summary": "This method failed its check, against 20 barriers for holes by photoemission on MoS₂ and WS₂ of one or more layers. A change of insulator was 1.31 eV off (root mean square), where 0.5 was allowed and predicting no change gives 1.28. The values were 1.0 eV off, and the worst, one each of TiO₂ and ZnO, 2.5 eV. Three changes of channel on silica were 0.95 eV off, against 0.57. Six conduction edges by internal photoemission were from 0.4 eV too low to 1.4 eV too high. These figures are from before hydrogen was tethered to the anions in the melt. The channel's gap, which the barrier for electrons subtracts, is unchecked, as are the density, the permittivity and the bonds.", "properties": {}}, "caveats": ["A stack has a gap if r²SCAN gives it over 0.3 eV at its one k-point. The others are averaged in, and the mean is unsound if they are the majority.", "By our own rule, a cell is partly crystallised if its cations' strongest Bragg peak is over half a perfect crystal's. Glassy ones have 0.15 to 0.4 of it, and some lie between.", "The hybrid's gaps of these glasses can miss those of real films by about 2 eV either way. Silica's is 9.9 eV against a measured 8.9 (Afanas'ev and Stesmans, 2000).", "The quick quench leaves defects in some films, such as molecules of water, or silicon with under four anions."], "caution": "Some of these results are doubtful; see the notes after them.", "against_photoemission": "This very pair wasn't compared. In the check's Al₂O₃ on monolayer MoS₂, the insulator's conduction edge over the channel's valence edge is 0.31 eV above one group's measured value, and the barrier for holes is 0.61 eV below one group's measured value. In the check's Al₂O₃ on multilayer MoS₂, the barrier for holes is within 0.1 eV of the median of 2 series of measurements (whose values span 0.0 eV). Nitrogen moves the valence edge, and this design may miss by another amount.", "percent_of_stacks_with_a_gap": 100.0, "channel_gap_ev": 2.088, "values": {"electron_barrier_ev": 1.789, "hole_barrier_ev": 1.121, "insulator_gap_ev": 4.998, "density_g_cm3": 3.007, "optical_permittivity": 3.534}, "standard_errors_of_sampling": {"electron_barrier_ev": 0.163, "hole_barrier_ev": 0.17, "insulator_gap_ev": 0.116, "density_g_cm3": 0.029, "optical_permittivity": 0.027}, "standard_deviation_between_stacks_ev": 0.493, "with_the_glass_edges_from": {"r2scan": {"electron_barrier_ev": 1.319, "hole_barrier_ev": -0.117}, "hse06": {"electron_barrier_ev": 1.474, "hole_barrier_ev": 0.547}, "dielectric_dependent_pbe0_at_rest": {"electron_barrier_ev": 1.899, "hole_barrier_ev": 1.125}}, "tests_of_the_structures": {"stacks": {"calculated": 16, "passed": 11, "polarised": 5}, "cells_of_the_glass": {"calculated": 6, "passed": 6}}, "estimate_for_four_sheets": {"how": "No such stack was calculated. Four free sheets' edges are placed by the potentials at their outermost sheet's atoms, in the monolayer's line-up. They are from a 6×6 k-mesh, which can widen the gap by about 0.1 eV.", "electron_barrier_ev": 1.797, "hole_barrier_ev": 1.661, "channel_gap_ev": 1.541}, "definitions": "The barrier for holes is the channel's valence edge less the insulator's, and that for electrons is the insulator's conduction edge less the channel's. By our own rule, the glass's valence edge passes over one filled level for every 20 anions, which in oxides usually puts it 0.2 to 0.7 eV under the highest, and with nitrogen can put it further. Its conduction edge passes over up to as many empty levels that are spread over fewer than ten atoms.", "notes_on_the_results": {"caveats": ["The barriers rest on the dipoles of the film's faces, which the potential and the assumed amount of hydrogen set, and the standard errors leave that out. The potential feels no long-range field, and nothing keeps a film unpolarised. So a stack's barriers are for the film's middle, between faces whose own can differ by up to 1 eV in the stacks that count. An insulator that is grown on a sheet may meet it quite differently, and its screening of the sheet's gap isn't included."]}, "run_times": ["r²SCAN and HSE06 on the channel in our DFT code, 2 runs (3 to 12 atoms): 8 to 30 s each on 16 vCPUs (AMD EPYC, Intel Xeon).", "melt and quench of the film with PET-MAD, 16 runs (163 atoms): 1,127 to 2,850 s each on 4 vCPUs (AMD EPYC, Intel Xeon).", "relaxation of the sheet on the film with PET-MAD and D3, 16 runs (199 atoms): 356 to 459 s each on 4 vCPUs (Intel Xeon).", "r²SCAN+rVV10 relaxation of the stack in our DFT code, 16 runs (199 atoms): 49 to 370 s each on 16 vCPUs (AMD EPYC, Intel Xeon).", "melt, quench and vibrations of the glass with PET-MAD, on its energy's gradient, 6 runs (132 atoms): 3,663 to 5,017 s each on 4 vCPUs (Intel Xeon).", "r²SCAN relaxation of the glass in our DFT code, 6 runs (132 atoms): 74 to 415 s each on 16 vCPUs (AMD EPYC, Intel Xeon).", "levels of the glass in our DFT code, once with HSE06 and twice with dielectric-dependent PBE0, 6 runs (132 atoms): 124 to 283 s each on 16 vCPUs (AMD EPYC)."]}